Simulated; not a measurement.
{"formula": "CdGaSbSe", "space_group": "R3m", "property": "doping limits", "method": {"name": "r²SCAN+rVV10 supercells of the charged native defects, at one k-point, corrected for their size, and set against HSE06's band edges", "program": "VASP 6.6.1, with our DFT code for the band edges and the permittivity, and pydefect 0.10.1 for the correction", "known_error": "Where two crystals' limits differed by 0.75 eV or more, the one with the lower value had reached the higher measured carrier density in 26 of 26 p-type pairs, mostly against three oxides, and 36 of 47 n-type ones, and in wide gaps the limits can be too hopeful by 0.7 eV or more."}, "notes": ["The limits are from vacancies of Cd, Ga, Sb and Se; interstitial Cd, Ga, Sb and Se; the antisites Se on Sb, Se on Cd, Se on Ga, Sb on Cd, Sb on Ga, Cd on Se, Cd on Sb, Ga on Se, Ga on Cd, Sb on Se, Cd on Ga and Ga on Sb. Net charges are in brackets, with any spin. With its electrons paired, each is taken at its usual charges, or, if it has none, at growing charges of both signs, up to one that is too great for it, and beyond 4 only as far as its ions' full charges lead. Unpaired electrons are tried where one of those states has a level for them. A listed state needn't be the defect's stable one anywhere in the gap, and at a high charge may include carriers that the host traps beside it. The supercell has 48 atoms, and its images lie 11.4 Å apart. There, at one mean-value k-point, away from Γ, VASP relaxed 117 defect structures with PBEsol, and then, with r²SCAN+rVV10, each defect's best at each charge that it held. A relaxation stops, often at its first step in the second functional, once it is predicted to gain under 4 meV more in the first or 8 meV in the second, and that gain is counted. One that runs out of steps may have up to 50 meV left. The size correction (after Kumagai and Oba) uses a static permittivity of 12.5 to 12.9 by axis.", "A limit is the Fermi level at which the first of these native defects costs nothing, and says nothing of whether a dopant dissolves or is shallow.", "The remaining notes are on the crystal's structure and ground state.", "Without spin–orbit coupling, a narrow gap in r²SCAN+rVV10 of a compound of Sb, Te, Hg or Tl can be too wide as well as too narrow.", "With spin–orbit coupling a gap in r²SCAN+rVV10 is usually too narrow, so it needn't be nearer the real one than the gap without."], "caution": "Some of these results are doubtful; see the notes after them.", "structure": {"cell": {"a": 4.305, "c": 21.238}, "sites": [["Cd", "3a", 0, 0, 0], ["Ga", "3a", 0, 0, 0.4956], ["Sb", "3a", 0, 0, 0.8692], ["Se", "3a", 0, 0, 0.3799]], "relaxed_in": "r²SCAN+rVV10", "starting_structure": "a guess, made by putting other elements into a structure that a learned potential had relaxed, and scaling its cell"}, "values": {"host_band_gap_eV": 0.97, "p_type_limit_above_valence_band_eV": -0.32, "n_type_limit_below_conduction_band_eV": -0.28, "growth_for_these_limits": "the best for each doping"}, "ground_state": {"method": "r²SCAN+rVV10", "program": "our DFT code", "energy_above_hull_meV_per_atom": 13, "magnetic_order": "none"}, "notes_on_the_results": {"notes": ["Aligned by the mean electrostatic potential, HSE06's valence-band top lies 0.16 eV below r²SCAN+rVV10's, and its conduction-band bottom 0.22 eV above r²SCAN+rVV10's, whose gap is 0.59 eV with the supercell's settings. These values leave out spin–orbit coupling, which narrows the ground state's gap by 0.20 eV. The chemical potentials are bounded by the crystal's competing phases, calculated in our DFT code with r²SCAN+rVV10 at 0 K. Any lower form of its own formula is ignored. These energies put the crystal 13 meV per atom above its competing phases of other formulas, which is within the functional's error, so it is taken as level with them, which narrows the chemical potentials' range or fixes them.", "p-type limit: −0.32 eV, counted from the valence-band top into the gap, and so inside the band. Only with the Fermi level there would Ga on Cd (+) cost nothing. This is with chemical potentials, counted from the elements at 0 K, of −0.16 eV for Cd, −0.41 eV for Ga, 0.00 eV for Sb and −1.29 eV for Se, in equilibrium with elemental Sb, solid CdSe from the Materials Project, solid GaSb from the Materials Project and solid CdSb from the Materials Project.", "In that growth, with the Fermi level at the valence-band top, the formation energies, in the order in which the donors would pin it, are 0.32 eV for Ga on Cd (+), 0.72 eV for Sb on Ga (2+), 0.41 eV for Se on Sb (+), 1.09 eV for interstitial Cd (2+), 1.54 eV for Cd on Se (2+), 1.64 eV for the Se vacancy (2+), 2.57 eV for interstitial Ga (3+), 2.79 eV for Ga on Se (3+), 2.86 eV for interstitial Sb (3+), 2.87 eV for the Sb vacancy (3+), 2.95 eV for Cd on Sb (3+), 2.09 eV for interstitial Ga (2+, spin 1/2), 1.07 eV for Sb on Ga (+, spin 1/2), 3.95 eV for Se on Ga (3+), 2.64 eV for Cd on Sb (2+, spin 1/2), 2.68 eV for Ga on Se (2+, spin 1/2), 3.10 eV for Se on Ga (2+, spin 1/2), 3.13 eV for interstitial Sb (2+, spin 1/2), 1.57 eV for interstitial Ga (+), 1.65 eV for Sb on Cd (+), 1.73 eV for interstitial Cd (+, spin 1/2), 1.94 eV for Cd on Se (+, spin 1/2), 2.29 eV for Cd on Sb (+), 4.69 eV for Se on Cd (2+), 2.40 eV for Ga on Se (+), 2.70 eV for Se on Ga (+), 2.85 eV for the Sb vacancy (+) and 2.91 eV for interstitial Sb (+). Where a defect costs more at a greater charge, by these energies it never takes that charge with the Fermi level in the gap. Ga on Cd (+) has 3 Se at 2.51 Å and 1 Sb at 2.69 Å, where Cd had 3 Se at 2.68 Å and 1 Sb at 2.78 Å.", "n-type limit: −0.28 eV, counted from the conduction-band bottom into the gap, and so inside the band. Only with the Fermi level there would the Cd vacancy (2−), Sb on Se (−) and Ga on Sb (2−) cost nothing. By HSE06's edges that is too near the edge to tell whether n-type doping is hindered. This is with chemical potentials, counted from the elements at 0 K, of −0.16 eV for Cd, −0.05 eV for Ga, −0.36 eV for Sb and −1.29 eV for Se, in equilibrium with solid CdSe from the Materials Project and solid GaSb from the Materials Project.", "In that growth, with the Fermi level at the conduction-band bottom, the formation energies, in the order in which the acceptors would pin it, are 0.56 eV for the Cd vacancy (2−), 0.28 eV for Sb on Se (−), 0.56 eV for Ga on Sb (2−), 0.37 eV for Cd on Ga (−), 1.58 eV for the Ga vacancy (3−), 1.51 eV for the Se vacancy (2−), 1.56 eV for the Ga vacancy (2−, spin 1/2), 3.20 eV for the Sb vacancy (4−, spin 1/2), 2.48 eV for the Sb vacancy (3−), 2.53 eV for Ga on Se (3−), 2.61 eV for the Se vacancy (3−, spin 1/2), 2.68 eV for Cd on Sb (3−), 1.98 eV for Ga on Se (2−, spin 1/2), 1.09 eV for Ga on Sb (−, spin 1/2), 2.32 eV for Cd on Sb (2−, spin 1/2), 4.68 eV for Cd on Se (4−), 2.57 eV for the Sb vacancy (2−, spin 1/2), 3.87 eV for Cd on Se (3−, spin 1/2), 2.85 eV for Cd on Se (2−), 1.43 eV for Ga on Cd (−), 1.52 eV for the Se vacancy (−, spin 1/2), 1.86 eV for Ga on Se (−), 5.65 eV for interstitial Sb (3−), 4.07 eV for interstitial Se (2−), 2.13 eV for Cd on Sb (−), 2.15 eV for the Sb vacancy (−), 5.06 eV for interstitial Sb (2−, spin 1/2), 2.66 eV for Cd on Se (−, spin 1/2), 3.05 eV for interstitial Sb (−) and 3.94 eV for interstitial Se (−, spin 1/2). Where a defect costs more at a greater charge, by these energies it never takes that charge with the Fermi level in the gap. Around the Cd vacancy (2−), its 3 nearest Se (at first 2.68 Å away) move about 0.2 Å inwards, and its nearest Sb (at first 2.78 Å away) moves about 0.35 Å inwards.", "Se on Cd (4+), Se on Cd (+), Se on Cd (3+), Sb on Cd (3+), Sb on Cd (2+), Cd on Se (4+), Cd on Se (3+), Cd on Sb (5+), Cd on Sb (4+), Ga on Se (5+) and Ga on Se (4+) are left out, since each doesn't hold that charge here, and takes electrons from the valence band or from distant atoms. Whether a defect holds a charge was tested only in PBEsol or r²SCAN, so a state that is left out might be held with the Fermi level between r²SCAN's band edge and HSE06's. The p-type limit lies beyond r²SCAN's own band edge, so such a state could pin the Fermi level sooner. A hole or an electron in a wide orbital that is made of a band's own states is taken to move with that band's edge from r²SCAN to HSE06. The formation energies above include that change, which is 0.32 eV for interstitial Ga (3+), 0.16 eV for interstitial Ga (2+, spin 1/2), 0.16 eV for Cd on Sb (2+, spin 1/2), 0.22 eV for the Se vacancy (3−, spin 1/2), 0.22 eV for interstitial Se (−, spin 1/2) and 0.16 eV for Ga on Sb (−, spin 1/2)."]}, "run_times": {"this_property": ["Our DFT code, r²SCAN single point, 2 runs (4 atoms): 6 s (108 k-points) and 8 s (392 k-points) on 4 vCPUs (AMD EPYC).", "Our DFT code, r²SCAN single point with band energies, 4 runs (4 atoms, 196 k-points): from 7 s (bands at 21 k-points) to 24 s (bands at 150 k-points) on 4 vCPUs (AMD EPYC), summing to 47 s.", "Our DFT code, HSE06 single point with band energies (4 atoms, 196 k-points, bands at 3 k-points): 65 s on 16 vCPUs (AMD EPYC).", "Our DFT code, r²SCAN single point with band energies (4 atoms, 196 k-points, bands at 4 k-points): 8 s on 4 vCPUs (AMD EPYC).", "Our DFT code, r²SCAN DFPT Γ-point phonons, permittivity and Born charges with their ground state (4 atoms, 392 k-points, further k-points of its own for the field's response): 49 s on 16 vCPUs (AMD EPYC).", "pydefect, finite-size charge corrections, 177 runs: 2 to 6 s each on 4 vCPUs, summing to 6.7 min.", "Its runs, timed or not, include those on the perfect crystal, and any on an element, but not those behind its hull of competing phases."]}}